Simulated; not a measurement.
{"formula": "K3Zn2SnF9", "space_group": "P-3m1", "property": "relaxed structure and formation energy", "method": {"name": "r²SCAN", "program": "dft", "known_error": "On oxides and halides in our tests, it missed measured formation enthalpies by 0.07 eV per atom and volumes by 1% on average. Its competing phases and elements may have used any of our builds. Put on one zero, their energies agreed within 0.13 meV per atom in nine of ten, but about one magnetic run in fifty ended in another state."}, "notes": ["A learned potential took the relaxation's first steps, and DFT finished it. No distortion of lower symmetry was looked for, except any that an order of spins or orbitals brings, so the crystal may be unstable against one.", "The values with spin–orbit coupling rest on a further run, with no atom moved. All the others leave it out.", "The hull is built from a list of measured and predicted phases of these elements, in the same method. Most of those were relaxed by a learned potential and then loosely by DFT, which in a few left the potential's cell as it was.", "A label such as K1 counts that element's sites, in the structure's order.", "The formation energy is relative to bcc K, hcp Zn, grey Sn and F₂ molecules.", "Our list of phases has no other structure of this formula, so none was compared.", "The gap of a halide in r²SCAN is typically 25 to 35% too narrow, by our tests."], "values": {"formation_energy_eV_per_atom": -2.716, "energy_above_hull_meV_per_atom": 78, "cohesive_energy_eV_per_atom": 3.83, "band_gap_eV": 3.57, "gap_is_direct": false, "least_direct_gap_eV": 3.88, "density_g_per_cm3": 3.88, "volume_Å3_per_atom": 15.36, "magnetic_order": "none", "formation_energy_with_spin_orbit_eV_per_atom": -2.714, "band_gap_with_spin_orbit_eV": 3.54, "least_direct_gap_with_spin_orbit_eV": 3.85, "dimensions_of_bonding": 3, "is_polar": false, "nearest_neighbours_Å": {"Zn–F": 2.0, "Sn–F": 2.33, "K–F": 2.78}, "neighbours": {"K1": "12 F (6 at 2.90 and 6 at 2.93 Å) [KF₁₂ cuboctahedron]", "K2": "9 F (3 at 2.78 and 6 at 2.94 Å)", "Zn": "6 F (3 at 2.00 and 3 at 2.06 Å) [ZnF₆ octahedron]", "Sn": "6 F at 2.33 Å [SnF₆ octahedron, angles 81 to 99°]", "F1": "2 Zn at 2.06 Å (180° apart) and 4 K (2 at 2.78 and 2 at 2.93 Å)", "F2": "1 Zn at 2.00 Å, 1 Sn at 2.33 Å (Zn–F–Sn 173°) and 3 K (1 at 2.90 and 2 at 2.94 Å)"}, "shortest_distances_of_other_pairs_Å": {"K–Zn": 3.38, "K–Sn": 3.77}, "lowest_mixture_of_other_formulas": [{"formula": "KZnF3", "space_group": "Pm-3m", "share_of_atoms": 0.667, "formation_energy_eV_per_atom": -2.836, "structure_is_from": "the Materials Project"}, {"formula": "KSnF3", "space_group": "P-1", "share_of_atoms": 0.333, "formation_energy_eV_per_atom": -2.711, "structure_is_from": "the Materials Project"}], "energy_above_that_mixture_meV_per_atom": 78}, "structure": {"cell": {"a": 5.868, "c": 7.725}, "sites": [["K", "1a", 0, 0, 0], ["K", "2d", "1/3", "2/3", 0.2856], ["Zn", "2d", "1/3", "2/3", 0.8482], ["Sn", "1b", 0, 0, 0.5], ["F", "3e", 0.5, 0, 0], ["F", "6i", 0.1716, 0.8284, 0.7005]], "relaxed_in": "r²SCAN", "before_relaxation": {"source": "a calculated one from the Alexandria database", "space_group": "P-3m1", "cell": {"a": 6.017, "c": 7.748}, "sites": [["K", "1a", 0, 0, 0], ["K", "2d", "1/3", "2/3", 0.2922], ["Zn", "2d", "1/3", "2/3", 0.8462], ["Sn", "1b", 0, 0, 0.5], ["F", "3e", 0.5, 0, 0], ["F", "6i", 0.1728, 0.8272, 0.6952]]}}, "notes_on_the_results": {"notes": ["Through its 6 F, Zn shares corners with 3 Zn (Zn–F–Zn 180°) and 3 Sn. Through its 6 F, Sn shares corners with 6 Zn. That count leaves out K.", "No moments survive from a start with parallel spins.", "The band gap is indirect, from H to A. The least direct gap lies at M."]}, "run_times": {"relaxation_and_ground_state": ["The learned potential PET-MAD, first guess at the structure, which DFT may not use (15 atoms): 9 s on 4 vCPUs (AMD EPYC).", "r²SCAN single point, 3 runs (15 atoms): from 8 s (36 k-points) to 13 s (48 k-points, spin-polarised) on 4 vCPUs (Intel Xeon), summing to 33 s.", "r²SCAN relaxation (15 atoms, 48 k-points, 6 steps): 15 s on 4 vCPUs (Intel Xeon).", "r²SCAN single point with band energies, 2 runs (15 atoms, 48 k-points): 13 s (bands at 20 k-points) and 17 s (bands at 39 k-points) on 4 vCPUs (Intel Xeon).", "r²SCAN+SOC single point with band energies (15 atoms, 36 k-points, bands at 10 k-points): 13 s on 16 vCPUs (Intel Xeon).", "Together these used 9.3 vCPU-minutes."]}}